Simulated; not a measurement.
{"formula": "Sr6CaSn(BO3)6", "space_group": "R-3", "property": "band gap under pressure", "method": {"name": "r²SCAN, from cells of slightly less and more volume with the shape and atoms relaxed, at 0 K", "program": "dft", "known_error": "In our tests of r²SCAN on nine mostly stiff crystals without moments, the gap's dE/d ln V was on average 1.0 eV from the measured one and its dE/dP 7 meV per GPa, though a soft crystal's error per GPa can be many times that."}, "notes": ["The slopes leave out spin–orbit coupling, which can change them.", "The remaining notes are on the crystal's structure and ground state.", "The gap in r²SCAN is typically 20 to 30% too narrow, by our tests."], "values": {"gap_slope_with_pressure_meV_per_GPa": 66.3, "gap_slope_with_log_volume_eV": -5.13, "least_direct_gap_slope_with_log_volume_eV": -5.28, "hydrostatic_bulk_modulus_GPa": 77.3}, "structure": {"cell": {"a": 12.309, "c": 9.203}, "sites": [["Sr", "18f", 0.034, 0.466, 0.3078], ["Ca", "3a", 0, 0, 0], ["Sn", "3b", 0, 0, 0.5], ["B", "18f", 0.0575, 0.1929, 0.2402], ["O", "18f", 0.0091, 0.2636, 0.188], ["O", "18f", 0.031, 0.8675, 0.1598], ["O", "18f", 0.0362, 0.1587, 0.388]], "relaxed_in": "r²SCAN", "starting_structure": "a calculated one from the Materials Cloud three-dimensional crystals database, as copied in the data set Massive Atomic Diversity"}, "ground_state": {"method": "r²SCAN", "program": "dft", "energy_above_hull_meV_per_atom": 0, "band_gap_eV": 4.75, "band_gap_with_spin_orbit_eV": 4.75, "magnetic_order": "none"}, "notes_on_the_results": {"notes": ["With 2% less and more volume (steps of 0.02 in ln V), and the shape and atoms relaxed, the pressure changes by +1.64 and −1.45 GPa, which is a bulk modulus of 77.3 GPa. Each 1% of volume changes a by 0.43% and c by 0.14%.", "The r²SCAN gap changes by +101 meV when squeezed and by −104 meV when stretched, so dE/d ln V is −5.13 eV and dE/dP is 66.3 meV per GPa.", "The least direct gap changes by +105 meV when squeezed and by −106 meV when stretched, so its dE/d ln V is −5.28 eV and its dE/dP is 68.3 meV per GPa."]}, "run_times": {"this_property": ["r²SCAN relaxation in a fixed cell, 5 runs (32 atoms, 100 k-points): from 17 s (4 steps) to 30 s (5 steps) on 16 vCPUs (AMD EPYC), summing to 1.9 min.", "r²SCAN single point with band energies, 3 runs (32 atoms, 3×3×3 k-mesh): from 7 s to 12 s (both of those: bands at 30 k-points) on 16 vCPUs (AMD EPYC), summing to 27 s.", "Together these used 38 vCPU-minutes."]}}